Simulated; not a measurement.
{"material": "amorphous Si₈₆Zr₁₄ oxynitride with 66% N", "family": "silicate glasses and oxynitrides", "design": {"base": "Si", "second": "Zr", "second_percent": 14, "third": null, "third_percent": 0, "fourth": null, "fourth_percent": 0, "nitrogen": 66}, "nominal_atomic_percent": {"N": 39.64, "O": 20.42, "Si": 34.35, "Zr": 5.59}, "method": "The learned potential PET-MAD-S 1.6 cooled 6 melts of about 99 atoms (starting temperature 3800 to 4300 K) at 83 to 94 K/ps, with its pressure corrected to DFT's, to 45% of their starting temperature, and then to 300 K in a few ps. r²SCAN+rVV10 then relaxed each glass's atoms and volume at 0 K. Springs kept the hot anions from pairing. So fast a quench leaves more disorder than a real glass has, and the composition may really crystallise or unmix. VASP then calculated the cells in r²SCAN+rVV10 at one k-point, without spin. A cell counts as relaxed if no force is over 0.15 eV/Å. A learned potential proposes how the ions follow a strain or a field, and directions in which it slides are pinned. That can leave one cell's modulus a fifth too high. The moduli are Voigt's averages, an upper bound. Neighbours are counted within 1.32 times the cation's usual distance to its three nearest anions, and their means are over the cations. The mean bond length averages each kind of bond's median. The formation energy is from the elements' crystals and molecules, whose runs had their own cutoff and k-meshes, with no correction. The electrons' responses are plain r²SCAN's. The spectrum is of independent electrons on a finer mesh, with the empty bands raised by HSE06's shift. Tauc's line is fitted where α is 30,000 to 200,000 per cm, and no gap is given where it ends well below the cells' lowest transitions. The index is at 633 nm, from ε∞ in a finite field, with that spectrum's dispersion.", "check_against_measurements": {"summary": "Against measurements on dense films and bulk glasses of oxides and oxynitrides, this method's mean error, and its root-mean-square error in a change, were: density 1% low and 5% (45 cases); Young's modulus 18% low and 21% (29 cases); index 1% high and 3% (34 cases); dielectric constant κ 3% low and 37% (76 cases); Tauc gap 13% low and 23% (31 cases, and 1 with no value). Over amorphous materials of all sorts, they were 1% high and 2% for 50 bond lengths, and 1% high and 13% for 53 coordination numbers. No formation energy or thermal conductivity was compared.", "properties": {"density": {"bar": "met", "least_change_taken_as_resolved": "12%"}, "Young's modulus": {"bar": "missed, with an error in a change of 21% (23% among films), against a bar of 11% and 64% for predicting no change", "least_change_taken_as_resolved": "26%"}, "refractive index": {"bar": "missed, with an error in a change of 4.1% among films, against a bar of 3.5% and 19% for predicting no change", "least_change_taken_as_resolved": "7%"}, "dielectric constant κ": {"bar": "missed, with an error in a change of 37% (45% among films), against a bar of 15% and 90% for predicting no change", "least_change_taken_as_resolved": "57%"}, "Tauc gap": {"bar": "missed, with an error in a change of 23%, against a bar of 9% and 39% for predicting no change", "least_change_taken_as_resolved": "26%"}, "mean bond length": {"bar": "missed, with an error in a change of 2.7% among films, against a bar of 2% and 22% for predicting no change", "least_change_taken_as_resolved": "4%"}, "mean coordination number": {"bar": "missed, with an error in a change of 13% (15% among films), against a bar of 10% and 69% for predicting no change", "least_change_taken_as_resolved": "17%"}}}, "density_g_per_cm3": {"mean": 3.32, "standard_error": 0.04, "cells": 6}, "youngs_modulus_gpa": {"mean": 186.358, "standard_error": 6.011, "cells": 6}, "refractive_index": {"mean": 1.987, "standard_error": 0.016, "cells": 4}, "static_dielectric_constant": {"mean": 8.747, "standard_error": 0.294, "cells": 4}, "tauc_gap_ev": {"mean": 3.67, "standard_error": 0.066, "cells": 4}, "mean_coordination": {"mean": 4.273, "standard_error": 0.027, "cells": 6}, "mean_bond_length_angstrom": {"mean": 1.799, "standard_error": 0.007, "cells": 6}, "formation_energy_ev_per_atom": {"mean": -1.726, "standard_error": 0.011, "cells": 6}, "reuss_lower_bound_on_youngs_modulus_gpa": 180.22, "neighbours": {"N": {"Si": {"number": 2.581, "median_distance_angstrom": 1.735}, "Zr": {"number": 0.542, "median_distance_angstrom": 2.19}}, "O": {"Si": {"number": 1.77, "median_distance_angstrom": 1.639}, "Zr": {"number": 0.525, "median_distance_angstrom": 2.167}}, "Si": {"N": {"number": 2.971, "median_distance_angstrom": 1.735}, "O": {"number": 1.054, "median_distance_angstrom": 1.639}}, "Zr": {"N": {"number": 3.879, "median_distance_angstrom": 2.19}, "O": {"number": 1.939, "median_distance_angstrom": 2.167}}}, "spectrum": {"note": "Near and below the gap it includes the defect states that so fast a quench leaves.", "photon_energy_ev": [2.7, 3.2, 3.7, 4.2, 4.7, 5.2, 5.7, 6.2, 6.7], "epsilon_2": [0.0, 0.0, 0.012, 0.167, 0.487, 0.939, 1.321, 1.616, 1.917]}, "notes_on_the_results": {"remarks": ["HSE06's highest filled and lowest empty levels at Γ, which may be a defect's, lie 4.05, 3.80, 3.40, 3.97 eV apart in the cells. It puts the six levels on each side of the gap 0.97 eV further apart, on average, than r²SCAN does.", "Tauc's line is fitted to the cells' mean r²SCAN spectrum of independent electrons, raised by that much, where α is 30,000 to 200,000 cm⁻¹. α first reaches 10,000 cm⁻¹ at 4.05 eV and 100,000 cm⁻¹ at 5.15 eV.", "The cells' own indices are 2.015, 1.975, 2.011, 1.947, and those cells' mean density is 3.298 g/cm³."]}, "run_times": ["melt and quench on the learned potential PET-MAD-S 1.6 (with VASP's single points, to correct its pressure), 6 runs (98 to 100 atoms): 4,795 to 6,872 s each on 4 vCPUs (AMD EPYC).", "r²SCAN+rVV10 relaxation in VASP, 6 runs (98 to 100 atoms): 210 to 753 s each on 16 vCPUs (AMD EPYC, Intel Xeon).", "r²SCAN response to a field in VASP, 4 runs (98 to 100 atoms): 608 to 1,506 s each on 16 vCPUs (AMD EPYC, Intel Xeon).", "r²SCAN+rVV10 force constants in VASP, 4 runs (98 to 100 atoms): 392 to 636 s each on 16 vCPUs (AMD EPYC, Intel Xeon).", "r²SCAN+rVV10 elastic constants in VASP, 6 runs (98 to 100 atoms): 436 to 1,231 s each on 16 vCPUs (AMD EPYC, Intel Xeon).", "HSE06 levels in VASP, 4 runs (98 to 100 atoms): 84 to 154 s each on 16 vCPUs (AMD EPYC, Intel Xeon).", "r²SCAN optical spectrum in VASP, 4 runs (98 to 100 atoms): 380 to 672 s each on 16 vCPUs (AMD EPYC, Intel Xeon)."]}